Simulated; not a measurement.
{"formula": "Mg4GeSi", "space_group": "R-3m", "property": "Bader charges", "method": {"name": "r²SCAN, with Bader's analysis of the density", "program": "our DFT code", "known_error": "In our tests on over 100 crystals, our DFT code's and VASP's mean charges of an element differed by 0.01 e in the median, and by about 0.3 e at most, in perchlorates, where our DFT code's match a calculation with all the electrons."}, "notes": ["A Bader charge is not an oxidation state: in a salt it's usually smaller, and in an alloy it also counts how the atoms share the space.", "Our own script averages the atoms' charges, and gives any maximum of the density on a bond between two like atoms of a non-metal or metalloid to those atoms."], "caution": "The crystal's structure or ground state is in some doubt; see the notes after the results.", "values": {"mean_charges_e": {"Mg": 1.55, "Ge": -3.09, "Si": -3.13}, "mean_basin_volumes_Å3": {"Mg": 7.2, "Ge": 49.6, "Si": 49.7}}, "structure": {"cell": {"a": 4.492, "c": 21.999}, "sites": [["Mg", "6c", 0, 0, 0.1253], ["Mg", "6c", 0, 0, 0.3752], ["Ge", "3a", 0, 0, 0], ["Si", "3b", 0, 0, 0.5]], "relaxed_in": "r²SCAN", "starting_structure": "a calculated one from the Materials Project"}, "ground_state": {"method": "r²SCAN", "program": "our DFT code", "energy_above_hull_meV_per_atom": 0, "magnetic_order": "none"}, "notes_on_the_results": {"notes": ["The remaining notes are on the crystal's structure and ground state.", "In r²SCAN, a gap as narrow as this crystal's is often half the real one, or less."]}, "run_times": {"this_property": ["Our DFT code, r²SCAN single point with Bader charges (6 atoms, 338 k-points): 7 s on 4 vCPUs (AMD EPYC)."]}}